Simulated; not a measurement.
{"formula": "Sc3Mn2IrGe3", "space_group": "Amm2", "property": "magnetic ground state among collinear orders", "method": {"name": "r²SCAN", "program": "dft", "known_error": "On metals of V to Ni other than oxides and halides in our tests, it told rightly whether a magnet has a net moment or is an antiferromagnet in 82 of 96, made strong magnets' net moments 14% too large on average, and gave moments to 13 of 22 that have no magnetic order. Its competing phases and elements may have used any of our builds. Put on one zero, their energies agreed within 0.13 meV per atom in nine of ten, but about one magnetic run in fifty ended in another state."}, "notes": ["The moments are spins alone, and a site's is that within a sphere whose radius is about 0.4 of its atom's shortest bond.", "A label such as Sc2 counts that element's sites, in the structure's order.", "The values with spin–orbit coupling rest on a further run, with no atom moved and the spins started along c. All the others leave it out.", "Plain r²SCAN's moments in the antiferromagnetic metals that we tested were about right where the measured ones are large, but 1 to 2 μB too high where those are about 2 μB or less. Plain r²SCAN also gives moments, small or large, to many metals that have no magnetic order."], "caution": "Some of these results are doubtful; see the notes after them.", "structure": {"cell": {"a": 4.021, "b": 11.581, "c": 6.58}, "sites": [["Sc", "2a", 0, 0, 0], ["Sc", "4d", 0, 0.2057, 0.3455], ["Mn", "4e", 0.5, 0.1188, 0.6728], ["Ir", "2b", 0.5, 0, 0.3136], ["Ge", "2a", 0, 0, 0.5594], ["Ge", "4e", 0.5, 0.167, 0.0555]], "relaxed_in": "r²SCAN", "starting_structure": "a calculated one from the Open Quantum Materials Database"}, "values": {"magnetic_order": "antiferromagnetic", "kind_of_order_is_decided_in_this_method": true, "net_moment_μB_per_formula_unit": 0.0, "site_moments_μB": {"Sc2": [0.07, -0.07, 0.0], "Mn": [3.6, -3.6, 3.57, -3.57], "Ge2": [0.06, -0.06, 0.03, -0.03]}, "with_spin_orbit": {"sizes_of_spin_moments_μB": {"Mn": 3.58}}, "without_it_on_the_same_k_points": {"sizes_of_spin_moments_μB": {"Mn": 3.59}}, "list_of_orders": [{"order": "the ground state's order (spins opposed in all of the Mn–Mn pairs at 2.80 Å, none at 3.98 Å and half at 4.48 Å)", "energy_meV_per_magnetic_atom": -28}, {"order": "spins opposed in all of the Mn–Mn pairs at 2.80 Å, none at 3.98 Å and none at 4.48 Å", "energy_meV_per_magnetic_atom": -26}, {"order": "parallel spins", "energy_meV_per_magnetic_atom": 0}, {"order": "spins opposed in all of the Mn–Mn pairs at 2.80 Å, none at 3.98 Å and all at 4.48 Å", "energy_meV_per_magnetic_atom": 2.4}]}, "ground_state": {"method": "r²SCAN", "program": "dft", "energy_above_hull_meV_per_atom": 0}, "notes_on_the_results": {"notes": ["By their coarse meshes of k-points, the list's energies can be several meV off.", "Spins are opposed in all of the Mn–Mn pairs at 2.75 Å.", "This is the lowest state found from ten collinear starts. The list's distances and energies, per Mn, are from rougher runs with fewer k-points, on the structure relaxed from parallel spins. With the two compared states relaxed and with the full k-points, this state lies 46 meV per Mn below parallel spins. The list leaves out further states, from +28 up.", "In its magnetic order, a distortion shifts atoms by up to 0.03 Å, which is averaged out in the structure that is given."]}}